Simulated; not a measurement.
{"formula": "CuCm2O4", "space_group": "I4/mmm", "property": "relaxed structure and formation energy", "method": {"name": "r²SCAN", "program": "dft", "known_error": "On compounds of Pa to Cm in our tests, with or without rVV10, it missed over 50 measured formation enthalpies by 0.07 to 0.08 eV per atom and 147 volumes by 2.2% on average."}, "notes": ["DFT took every step of the relaxation. No distortion of lower symmetry was looked for, except any that an order of spins or orbitals brings, so the crystal may be unstable against one.", "The values with spin–orbit coupling rest on a further run, with no atom moved and the spins started along c. All the others leave it out. With Pa to Cm we haven't tested the coupling's effect on the formation energy against measurement, and it can differ much between functionals and between programs.", "The hull is built from a list of measured and predicted phases of these elements, in the same method. Most of those were relaxed by a learned potential and then loosely by DFT, which in a few left the potential's cell as it was.", "In our tests the cohesive energies of 22 transition metals missed by 0.4 eV per atom on average, and a compound carries its elements' errors in proportion.", "In our tests the cohesive energies of Th to Cm missed by up to 1 eV per atom.", "The density takes Cm's mass number as 247.", "The states at the Fermi level are averaged over about 0.1 eV.", "A label such as O1 counts that element's sites, in the structure's order.", "The formation energy is relative to fcc Cu, antiferromagnetic distorted double hcp Cm and O₂ molecules.", "Nearly all the compounds of Cm from which the hull is built are copies of like elements' compounds, so a missing competing phase is likelier than usual.", "r²SCAN binds monovalent Cu in oxides too weakly against divalent Cu and the metal, by about 0.1 eV for each Cu atom in our test against measurement. So it makes Cu₂O unstable against CuO and Cu, though the real one is stable.", "Curium has no stable isotope, so this crystal is radioactive.", "Without a U, r²SCAN can turn an insulating oxide or halide with moments into a metal.", "r²SCAN can give a metal moments that are too large, or that the real one lacks, and can choose the wrong order."], "structure": {"cell": {"a": 3.922, "c": 12.115}, "sites": [["Cu", "2a", 0, 0, 0], ["Cm", "4e", 0, 0, 0.3518], ["O", "4c", 0, 0.5, 0], ["O", "4d", 0, 0.5, 0.25]], "relaxed_in": "r²SCAN", "before_relaxation": {"source": "a guess, made by putting other elements into another crystal's structure, with its cell estimated from like compounds, by learned potentials and a fit to DFT's volumes", "space_group": "I4/mmm", "cell": {"a": 3.935, "c": 12.056}, "sites": [["Cu", "2a", 0, 0, 0], ["Cm", "4e", 0, 0, 0.3501], ["O", "4c", 0, 0.5, 0], ["O", "4d", 0, 0.5, 0.25]]}}, "values": {"formation_energy_eV_per_atom": -2.732, "energy_above_hull_meV_per_atom": 0, "cohesive_energy_eV_per_atom": 5.99, "band_gap_eV": 0.0, "states_at_fermi_level_per_eV_per_atom": 0.19, "unenhanced_sommerfeld_coefficient_mJ_per_K2_per_mol_of_atoms": 0.44, "density_g_per_cm3": 11.08, "volume_Å3_per_atom": 13.31, "magnetic_order": "antiferromagnetic", "kind_of_order_is_decided_in_this_method": true, "net_moment_μB_per_formula_unit": 0.0, "formation_energy_with_spin_orbit_eV_per_atom": -2.717, "band_gap_with_spin_orbit_eV": 0.0, "states_at_fermi_level_with_spin_orbit_per_eV_per_atom": 0.31, "dimensions_of_bonding": 3, "is_polar": false, "nearest_neighbours_Å": {"Cu–O": 1.96, "Cm–O": 2.32}, "neighbours": {"Cu": "4 O at 1.96 Å [CuO₄ square]", "Cm": "8 O (4 at 2.32 and 4 at 2.66 Å) [CmO₈ cube]", "O1": "2 Cu at 1.96 Å (180° apart) and 4 Cm at 2.66 Å", "O2": "4 Cm at 2.32 Å"}, "shortest_distances_of_other_pairs_Å": {"Cu–Cm": 3.3, "Cm–Cm": 3.59, "Cu–Cu": 3.92}, "lowest_mixture_of_other_formulas": [{"formula": "Cm2O3", "space_group": "Ia-3", "share_of_atoms": 0.714, "formation_energy_eV_per_atom": -3.499, "structure_is_by_analogy": true}, {"formula": "CuO", "space_group": "C2/c", "share_of_atoms": 0.286, "formation_energy_eV_per_atom": -0.771, "structure_is_from": "the Materials Project"}], "energy_above_that_mixture_meV_per_atom": -13}, "notes_on_the_results": {"notes": ["Through its 4 O, Cu shares edges with 8 Cm, and corners with 4 Cu (Cu–O–Cu 180°). Through its 8 O, Cm shares a face with 1 Cm, edges with 4 Cu and 8 Cm, and corners with 4 Cm.", "Another structure of this formula, one built by analogy with a form of Gd₂CuO₄, in space group Cmce, is level with the crystal, and has nearly the same volume.", "The relaxed crystal is itself among the listed phases, one built by analogy with a form of Nd₂CuO₄.", "It has no gap, as the valence and conduction bands overlap, by at least 0.37 eV.", "With spin–orbit coupling it has no gap, as the valence and conduction bands overlap by at least 0.37 eV. Without it there is none, as they overlap by at least 0.37 eV. The two overlaps come from different k-points, so a change in them needn't all be the coupling's."]}, "run_times": {"relaxation_and_ground_state": ["r²SCAN single point, 12 runs (spin-polarised): from 27 s (7 atoms, 100 k-points) to 2.0 min (14 atoms, 144 k-points, light settings) on 4 vCPUs (Intel Xeon), summing to 14 min.", "r²SCAN single point, 4 runs (14 atoms, spin-polarised): from 18 s (144 k-points, light settings) to 8.8 min (512 k-points) on 16 vCPUs (Intel Xeon), summing to 11 min.", "r²SCAN relaxation, 5 runs (spin-polarised): from 51 s (7 atoms, 400 k-points, 6 steps) to 5.5 min (14 atoms, 200 k-points, 4 steps) on 16 vCPUs (Intel Xeon), summing to 12 min.", "r²SCAN single point with band energies, 4 runs (14 atoms, 512 k-points, spin-polarised): from 9.0 min (bands at 14 k-points) to 14 min (bands at 352 k-points) on 16 vCPUs (Intel Xeon), summing to 43 min.", "r²SCAN single point with density of states (14 atoms, 162 k-points, 1,296-point k-mesh for the density of states, spin-polarised): 1.8 min on 16 vCPUs (Intel Xeon).", "r²SCAN+SOC single point with density of states (14 atoms, 162 k-points, 1,296-point k-mesh for the density of states): 11 min on 16 vCPUs (Intel Xeon).", "r²SCAN+SOC single point with band energies (14 atoms, 162 k-points, bands at 12 k-points): 4.5 min on 16 vCPUs (Intel Xeon).", "Together these used 23 vCPU-hours."]}}